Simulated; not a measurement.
{"film": "amorphous In–Ga–Zn oxide (In:Ga:Zn = 3:1:2)", "defect": "none", "method": "Plane-wave PAW DFT in VASP 6.6.1, with the potentials In_d, Ga_d_GW, Zn, O and H, at 450 eV, in a periodic amorphous cell of about 72 metal atoms, made self-consistent at the one k-point (¼, ¼, ¼). Each run begins with a rough one in PBEsol, which in a charged cell gives a BRMIX warning, as it starts from neutral atoms. Every run is a single point at a structure that r²SCAN relaxed in our DFT code, in a cell that a learned potential had quenched. r²SCAN and LAK are meta-GGAs, and HSE06 is a screened hybrid. A quadrupole coupling, as NMR sees it, is C_Q = eQV_zz/h, where V_zz is the largest principal value in size of the electric field gradient at the nucleus, with the atoms at rest and no spin. η is that tensor's asymmetry, from 0 to 1, and near 1 the sign of C_Q means little. Q is 2.85783 for ²H, −25.58 for ¹⁷O, 772 for ¹¹⁵In, 107 for ⁷¹Ga and 122 for ⁶⁷Zn, in mb (Pyykkö, Mol. Phys. 116, 1328, 2018), the last good to 8%. The cores are frozen, so their polarisation is left out. Semicore r²SCAN frees the s and p shells under the metals' d shells, with their _sv_GW potentials at 520 eV. In, Ga and Zn count as bonded to O within 2.65, 2.35 and 2.5 Å, and to H within 2.45, 2.2 and 2.25, and H to O within 1.3.", "film's_making": "The film is modelled by 7 cubic, periodic and stoichiometric cells of 168 atoms, with no surface and no hydrogen of their own. A learned potential cooled each from a melt, at 10 K/ps from 1,900 to 700 K, at no pressure. 1 more of this film's cells was dropped for beginning to crystallise. r²SCAN relaxed the cells to zero pressure, though a cube keeps a shear stress of about 1 GPa, and aged them: it put a vacancy (neutral, and +2) or a proton at each O, or a hydride beside each metal atom, relaxed, undid that and relaxed again, and kept any form that was over 0.04 eV lower with no O–O or metal–metal bond. A wider search can still find lower ones. A sputtered or ALD film isn't made so, and its structure may differ.", "known_errors": "Against PySCF's r²SCAN with all electrons in 11 small molecules, the gradients at In, Ga and Zn were on average 10 to 12% too small with the usual potentials, and 2 to 4% with semicore ones, which free the next s and p shells. With either they were about 4% too small at O, and 3% too large at H. In four cells of amorphous InGaZnO₄, semicore potentials raised In's by 10%, Ga's by 9% and Zn's by 4%. No value here is corrected for that. In five defects' cells with the usual potentials, a cutoff of 600 eV or four k-points moved an element's in r²SCAN by under 1% on average. No larger cell was tried, and no second code has repeated a film.", "lab_check": "Against seven measured couplings of Zn, Ga and O in crystalline oxides and hydroxides, r²SCAN's median miss was 20%, which misses our bar of 15%, LAK's 20% and HSE06's 18%. r²SCAN's were 20 to 26% too small at three Ga, 43% at the one Zn, and up to 17% too large at three O. With semicore potentials, which we tried afterwards, its median miss was 18%. We found none at In or H, or in a film.", "series": "Quadrupole couplings: perfect cells of amorphous In–Ga–Zn oxide (In:Ga:Zn = 3:1:2)", "cell": {"name": "cell 5", "atoms": "In36 Ga12 Zn24 O96", "side_Å": 13.01, "film's_density_g/cm³": 6.19}, "¹¹⁵In": {"columns": "the atom (and its neighbours), its shortest and longest bonds in Å, C_Q in MHz in r²SCAN, LAK, HSE06 and semicore r²SCAN, and η in r²SCAN", "rows": ["0 (6 O) 2.07 2.39 -229 -226 -241 -242 0.23", "1 (6 O) 2.14 2.37 -183 -182 -194 -206 0.94", "2 (6 O) 2.10 2.31 210 208 221 233 0.28", "3 (4 O) 1.99 2.05 146 144 152 158 0.83", "4 (5 O) 2.04 2.32 -129 -127 -136 -144 0.91", "5 (5 O) 2.06 2.37 -171 -169 -180 -187 0.32", "6 (5 O) 2.07 2.18 153 152 160 171 0.26", "7 (6 O) 2.12 2.25 -173 -171 -183 -184 0.76", "8 (5 O) 2.09 2.34 172 170 180 196 0.90", "9 (6 O) 2.12 2.28 -104 -104 -110 -109 0.83", "10 (5 O) 2.02 2.21 145 143 152 155 0.59", "11 (5 O) 2.05 2.34 -139 -138 -147 -146 0.77", "12 (6 O) 2.11 2.32 123 123 128 138 0.48", "13 (6 O) 2.07 2.25 -203 -201 -213 -215 0.19", "14 (4 O) 2.04 2.14 286 284 307 -325 0.98", "15 (5 O) 2.05 2.31 -278 -276 -297 -302 0.20", "16 (5 O) 2.11 2.21 150 148 160 172 0.84", "17 (6 O) 2.09 2.32 -268 -266 -281 -272 0.50", "18 (5 O) 2.06 2.25 262 258 274 287 0.94", "19 (5 O) 2.04 2.18 -187 -186 -200 -200 0.29", "20 (6 O) 2.05 2.48 -283 -281 -298 -297 0.76", "21 (6 O) 2.11 2.35 184 182 194 196 0.21", "22 (5 O) 2.10 2.28 -129 -128 -138 -146 0.43", "23 (4 O) 2.00 2.10 239 235 252 250 0.17", "24 (5 O) 2.05 2.33 270 267 287 305 0.18", "25 (6 O) 2.13 2.27 -106 -104 -111 -103 0.77", "26 (5 O) 2.07 2.18 205 201 215 233 0.56", "27 (5 O) 2.01 2.27 -269 -266 -284 -274 0.46", "28 (6 O) 2.08 2.36 -163 -162 -168 -172 0.47", "29 (5 O) 2.06 2.31 122 120 127 142 0.91", "30 (5 O) 2.09 2.25 176 173 187 196 0.51", "31 (5 O) 2.03 2.30 143 144 151 153 0.77", "32 (5 O) 2.07 2.23 324 321 341 357 0.39", "33 (5 O) 2.11 2.31 -155 -153 -164 -174 0.39", "34 (4 O) 2.04 2.19 292 290 307 318 0.47", "35 (5 O) 2.04 2.64 -301 -298 -317 325 0.97"], "mean_size_of_C_Q_MHz": {"all": {"r²SCAN": 196, "LAK": 194, "HSE06": 207, "semicore r²SCAN": 213}, "the 4 with 4 O": {"r²SCAN": 241, "LAK": 238, "HSE06": 254, "semicore r²SCAN": 263}, "the 20 with 5 O": {"r²SCAN": 194, "LAK": 192, "HSE06": 205, "semicore r²SCAN": 213}, "the 12 with 6 O": {"r²SCAN": 186, "LAK": 184, "HSE06": 195, "semicore r²SCAN": 197}}}, "⁷¹Ga": {"columns": "the atom (and its neighbours), its shortest and longest bonds in Å, C_Q in MHz in r²SCAN, LAK, HSE06 and semicore r²SCAN, and η in r²SCAN", "rows": ["36 (4 O) 1.83 1.89 23.9 24.0 24.6 25.9 0.60", "37 (5 O) 1.90 2.14 32.7 32.9 33.6 35.4 0.18", "38 (4 O) 1.83 1.91 -13.5 -13.6 -14.0 -14.6 0.67", "39 (4 O) 1.86 1.90 20.8 20.9 21.5 23.2 0.31", "40 (4 O) 1.81 1.90 -12.9 -13.0 -13.4 -14.2 0.64", "41 (4 O) 1.82 1.87 -9.4 -9.4 -9.9 -10.0 0.45", "42 (4 O) 1.83 1.89 15.2 15.2 15.8 16.5 0.65", "43 (5 O) 1.86 2.05 -18.6 -18.7 -19.2 -20.1 0.74", "44 (4 O) 1.82 1.87 12.1 12.0 12.4 13.4 0.87", "45 (4 O) 1.80 1.88 15.5 15.4 16.1 16.4 0.67", "46 (4 O) 1.82 1.93 16.0 16.0 16.7 17.2 0.96", "47 (4 O) 1.82 1.88 22.9 22.8 23.7 24.7 0.08"], "mean_size_of_C_Q_MHz": {"all": {"r²SCAN": 17.8, "LAK": 17.8, "HSE06": 18.4, "semicore r²SCAN": 19.3}, "the 10 with 4 O": {"r²SCAN": 16.2, "LAK": 16.2, "HSE06": 16.8, "semicore r²SCAN": 17.6}}}, "⁶⁷Zn": {"columns": "the atom (and its neighbours), its shortest and longest bonds in Å, C_Q in MHz in r²SCAN, LAK, HSE06 and semicore r²SCAN, and η in r²SCAN", "rows": ["48 (4 O) 1.87 2.01 -14.0 -14.1 -14.6 -14.0 0.38", "49 (4 O) 1.93 2.12 -21.8 -22.2 -22.9 -22.3 0.80", "50 (4 O) 1.99 2.06 16.8 17.1 17.3 17.5 0.92", "51 (4 O) 1.93 2.00 15.9 16.1 16.0 16.4 0.72", "52 (4 O) 1.87 2.04 24.0 24.4 24.4 24.6 0.62", "53 (4 O) 1.92 2.00 24.3 24.8 24.9 24.9 0.75", "54 (4 O) 1.87 2.05 -27.6 -27.8 -29.3 -28.3 0.37", "55 (4 O) 1.86 2.05 -26.1 -26.3 -27.5 -26.4 0.48", "56 (4 O) 1.95 2.01 -12.0 -12.3 -12.4 -12.9 0.96", "57 (4 O) 1.88 2.02 15.9 16.2 16.4 -16.0 0.96", "58 (4 O) 1.92 2.09 -22.1 -22.4 -23.1 -23.3 0.34", "59 (4 O) 1.88 2.17 39.2 39.9 39.3 40.5 0.35", "60 (4 O) 1.97 2.06 15.3 15.6 15.6 15.7 0.95", "61 (6 O) 1.98 2.34 14.7 15.1 14.8 14.6 0.79", "62 (4 O) 1.92 2.14 26.8 27.4 27.6 27.2 0.42", "63 (4 O) 1.95 2.04 13.3 13.6 13.5 14.7 0.63", "64 (5 O) 1.98 2.42 -7.7 -8.0 -8.2 -8.0 0.95", "65 (4 O) 1.96 2.02 32.1 32.7 32.4 33.4 0.09", "66 (4 O) 1.90 1.94 13.2 13.4 13.6 13.9 0.84", "67 (4 O) 1.94 2.02 24.2 24.6 24.6 25.2 0.85", "68 (5 O) 2.00 2.26 -8.2 -8.4 -8.3 -8.8 0.39", "69 (5 O) 1.99 2.39 -18.2 18.5 18.5 18.5 1.00", "70 (4 O) 1.91 2.02 28.9 29.4 29.4 29.8 0.21", "71 (4 O) 1.96 2.03 -4.6 -4.7 -4.7 -4.3 0.58"], "mean_size_of_C_Q_MHz": {"all": {"r²SCAN": 19.5, "LAK": 19.8, "HSE06": 20.0, "semicore r²SCAN": 20.1}, "the 20 with 4 O": {"r²SCAN": 20.9, "LAK": 21.3, "HSE06": 21.5, "semicore r²SCAN": 21.6}, "the 3 with 5 O": {"r²SCAN": 11.4, "LAK": 11.6, "HSE06": 11.7, "semicore r²SCAN": 11.8}}}, "¹⁷O": {"columns": "the atom (and its neighbours), its shortest and longest bonds in Å, C_Q in MHz in r²SCAN, LAK, HSE06 and semicore r²SCAN, and η in r²SCAN", "rows": ["72 (In3Zn) 1.95 2.23 -0.73 -0.64 -0.75 -0.73 0.70", "73 (InGa2) 1.82 2.17 5.20 4.83 5.46 5.22 0.15", "74 (In2Zn2) 1.94 2.22 3.37 3.17 3.53 3.36 0.70", "75 (In3Zn) 2.04 2.34 -2.86 -2.83 -2.86 -2.83 0.75", "76 (In2Zn) 1.91 2.11 5.56 5.18 5.81 5.55 0.29", "77 (In3Zn) 2.02 2.27 -1.06 -0.97 -1.16 -1.06 0.81", "78 (In2Zn2) 1.93 2.32 2.65 2.57 -2.78 2.62 0.97", "79 (InZn3) 1.97 2.17 1.73 1.57 1.85 1.73 0.64", "80 (InGaZn2) 1.97 2.24 2.88 2.81 2.84 2.87 0.51", "81 (In2Zn2) 1.94 2.16 -1.80 -1.68 -1.90 -1.80 0.35", "82 (In3) 2.07 2.15 5.03 4.60 5.33 5.03 0.55", "83 (In3Zn) 1.97 2.35 -1.30 -1.19 -1.44 -1.30 0.08", "84 (In3Zn) 2.07 2.36 -3.08 -2.94 -3.21 -3.06 0.45", "85 (InGaZn2) 1.83 2.34 3.30 3.11 3.45 3.31 0.90", "86 (In4) 2.08 2.28 2.82 2.66 2.91 2.79 0.46", "87 (InZn3) 1.87 2.25 1.75 1.58 1.86 1.75 0.34", "88 (In3) 2.09 2.18 3.34 3.15 3.52 3.33 0.47", "89 (GaZn2) 1.86 1.94 5.07 4.67 5.28 5.07 0.53", "90 (InZn2) 1.87 2.07 4.82 4.48 5.03 4.81 0.44", "91 (In2GaZn) 1.92 2.37 2.36 2.27 2.38 2.33 0.36", "92 (In2Ga) 1.85 2.08 4.82 4.49 5.07 4.81 0.50", "93 (In2Zn) 1.94 2.14 -5.74 -5.49 -6.02 -5.71 0.91", "94 (In3Zn) 2.01 2.19 2.27 2.19 2.37 2.27 0.95", "95 (In2Zn2) 1.97 2.21 -1.68 -1.56 -1.80 -1.67 0.47", "96 (In3Ga) 1.88 2.29 1.80 1.70 1.90 1.79 0.54", "97 (In2GaZn) 1.97 2.25 2.22 2.08 2.22 2.20 0.52", "98 (InGaZn) 1.91 2.26 3.46 3.16 3.66 3.47 0.60", "99 (In3) 2.03 2.10 5.49 4.99 5.80 5.49 0.40", "100 (GaZn3) 1.87 2.26 -3.87 -3.68 -4.02 -3.87 0.73", "101 (InZn3) 1.96 2.07 -3.11 -2.87 -3.35 -3.10 0.83", "102 (InZn2) 1.87 2.00 3.96 3.58 4.21 3.97 0.25", "103 (In2Zn2) 1.96 2.14 -2.27 -2.13 -2.47 -2.27 0.66", "104 (InGaZn) 1.87 2.09 3.79 3.46 4.00 3.80 0.34", "105 (InGaZn2) 1.90 2.48 3.39 3.27 3.46 3.38 0.71", "106 (In2Ga) 1.86 2.13 4.62 4.18 4.92 4.62 0.42", "107 (In2Ga) 1.86 2.15 5.62 5.22 5.89 5.62 0.63", "108 (In2Zn2) 1.93 2.14 2.17 2.03 2.27 2.16 0.33", "109 (In2Ga) 1.86 2.07 4.62 4.36 4.81 4.61 0.27", "110 (InGaZn) 1.81 2.22 -3.50 -3.26 -3.74 -3.52 0.96", "111 (In2Zn) 1.92 2.11 5.47 5.15 5.68 5.45 0.27", "112 (Ga2Zn2) 1.87 2.14 3.40 3.33 3.48 3.40 0.67", "113 (In3Zn) 1.95 2.31 2.26 2.14 2.35 2.24 0.64", "114 (InGaZn) 1.87 2.13 3.49 3.24 3.67 3.49 0.81", "115 (In3) 2.05 2.15 5.62 5.13 5.94 5.60 0.49", "116 (In3) 2.01 2.21 4.30 3.92 4.61 4.30 0.84", "117 (GaZn3) 1.86 2.02 -2.29 -2.14 -2.42 -2.30 0.77", "118 (In2Zn) 1.90 2.05 5.64 5.28 5.89 5.63 0.17", "119 (InGaZn) 1.89 2.10 -4.24 -3.95 -4.48 -4.24 0.34", "120 (In2Ga) 1.90 2.22 -3.31 -3.15 -3.43 -3.31 0.92", "121 (In2Zn) 2.01 2.12 5.57 5.24 5.79 5.54 0.71", "122 (InGaZn) 1.84 2.25 -3.48 -3.33 -3.58 -3.48 0.97", "123 (In3Ga) 1.93 2.31 -2.61 -2.49 -2.69 -2.60 0.57", "124 (InGaZn) 1.84 2.06 5.57 5.22 5.79 5.59 0.29", "125 (In2GaZn) 1.85 2.37 -3.46 -3.36 -3.55 -3.45 0.51", "126 (In3Zn) 1.98 2.17 1.13 1.09 1.14 1.12 0.62", "127 (In3) 2.10 2.22 5.65 5.31 5.92 5.64 0.50", "128 (In2Zn2) 2.00 2.21 2.34 2.01 2.58 2.35 0.27", "129 (In2Zn) 1.93 2.26 -3.09 -2.93 -3.26 -3.06 0.94", "130 (InGaZn) 1.83 2.04 3.96 3.67 4.17 3.96 0.59", "131 (In3Zn) 2.02 2.32 1.79 1.68 1.94 1.79 0.57", "132 (In4) 2.11 2.28 -0.63 0.62 -0.64 -0.61 0.78", "133 (InGaZn) 1.80 2.05 5.38 4.95 5.62 5.39 0.67", "134 (In3Zn) 1.99 2.25 1.96 1.90 1.97 1.93 0.19", "135 (In2GaZn) 1.90 2.31 -3.22 -3.10 -3.26 -3.22 0.89", "136 (In2Ga2) 1.86 2.34 3.45 3.37 3.48 3.45 0.54", "137 (In2Zn2) 1.92 2.18 -0.66 -0.74 -0.57 -0.65 0.83", "138 (InGaZn) 1.82 2.08 5.61 5.20 5.86 5.61 0.51", "139 (In2Ga) 1.82 2.18 5.19 4.78 5.45 5.20 0.56", "140 (In2Ga) 1.86 2.14 5.63 5.14 5.90 5.63 0.51", "141 (In3Zn) 2.07 2.25 -1.80 -1.65 -1.94 -1.80 0.48", "142 (InGaZn) 1.89 2.10 4.76 4.44 4.98 4.76 0.66", "143 (In3) 2.04 2.12 3.70 3.32 3.98 3.70 0.52", "144 (In2Zn) 2.00 2.18 4.49 4.12 4.74 4.48 0.60", "145 (In3Ga) 1.89 2.64 3.68 3.38 3.94 3.69 0.48", "146 (In3Zn) 1.99 2.18 1.41 1.37 -1.51 1.41 0.91", "147 (In2GaZn) 2.05 2.17 2.64 2.47 2.83 2.62 0.25", "148 (InGaZn2) 1.89 2.14 2.71 2.52 2.84 2.72 0.63", "149 (InGaZn) 1.92 2.05 4.45 4.19 4.55 4.46 0.25", "150 (InZn2) 1.88 2.04 4.01 3.69 4.22 4.00 0.52", "151 (In2Zn2) 1.92 2.19 -2.74 -2.56 -2.88 -2.73 0.15", "152 (In4) 2.11 2.30 -2.99 -2.82 -3.13 -2.96 0.23", "153 (InGaZn) 1.82 2.05 5.50 5.08 5.76 5.50 0.47", "154 (In2GaZn) 1.82 2.31 2.96 2.79 3.11 2.97 0.55", "155 (In2Ga) 1.83 2.11 4.62 4.23 4.87 4.63 0.37", "156 (In3) 2.11 2.15 4.76 4.43 4.98 4.76 0.20", "157 (In3Ga) 1.90 2.33 -1.98 -1.88 -2.02 -1.98 0.62", "158 (InGaZn2) 1.87 2.32 2.19 2.12 2.27 2.19 0.92", "159 (In2Ga) 1.85 2.07 4.69 4.23 4.96 4.68 0.51", "160 (In2Zn2) 2.02 2.39 4.36 4.15 4.54 4.35 0.75", "161 (In2Zn2) 1.94 2.27 0.80 0.77 0.85 0.81 0.51", "162 (In3Zn) 2.00 2.24 1.60 1.56 1.66 1.62 0.64", "163 (In2GaZn) 1.88 2.39 3.70 3.53 3.73 3.68 0.70", "164 (In2Ga) 1.85 2.06 5.91 5.42 6.19 5.90 0.12", "165 (InGaZn2) 1.86 2.42 3.74 3.48 3.94 3.73 0.26", "166 (InZn2) 1.91 2.07 4.29 3.97 4.50 4.28 0.20", "167 (In2Ga) 1.83 2.14 4.75 4.32 5.01 4.75 0.76"], "mean_size_of_C_Q_MHz": {"all": {"r²SCAN": 3.49, "LAK": 3.26, "HSE06": 3.65, "semicore r²SCAN": 3.48}, "the 45 with 3 metals": {"r²SCAN": 4.71, "LAK": 4.36, "HSE06": 4.94, "semicore r²SCAN": 4.7}, "the 51 with 4 metals": {"r²SCAN": 2.41, "LAK": 2.28, "HSE06": 2.51, "semicore r²SCAN": 2.4}}}, "run_times": ["r²SCAN ground state, with core levels and field gradients, in VASP (168 atoms): 627 s on 16 vCPUs (AMD EPYC).", "LAK ground state, with core levels and field gradients, in VASP (168 atoms): 633 s on 16 vCPUs (Intel Xeon).", "HSE06 ground state, with core levels and field gradients, in VASP (168 atoms): 3,253 s on 16 vCPUs (AMD EPYC).", "semicore r²SCAN ground state, with core levels and field gradients, in VASP (168 atoms): 3,225 s on 16 vCPUs (AMD EPYC)."]}